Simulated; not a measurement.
{"formula": "Ru2AuAl3", "space_group": "Cmmm", "property": "Mössbauer parameters", "of": {"nucleus": "197Au"}, "method": {"name": "r²SCAN", "program": "dft", "known_error": "Those of linear gold(I) were 11 to 38% too small, and those of square-planar gold(III) up to 1.9 mm/s off, most of all where the measured one is near zero."}, "notes": ["Spin–orbit coupling is left out, which can move the gradients at and beside Au. In our tests it moved some heavy elements' by next to nothing, and Bi's in Bi₂Se₃ by over half.", "The line was fitted to shifts from −1.47 to +2.45 mm/s, so one outside that range may be further off."], "caution": "The crystal's structure or ground state is in some doubt; see the notes after the results.", "structure": {"cell": {"a": 4.208, "b": 12.739, "c": 3.108}, "sites": [["Ru", "4i", 0, 0.3397, 0], ["Au", "2a", 0, 0, 0], ["Al", "2c", 0.5, 0, 0.5], ["Al", "4j", 0, 0.179, 0.5]], "relaxed_in": "r²SCAN", "starting_structure": "a guess, made by putting other elements into another crystal's structure, and relaxing or resizing it with learned potentials"}, "values": {"sites": {"Au": {"isomer_shift_mm_per_s": null, "quadrupole_splitting_mm_per_s": 3.17, "Vzz_1e21_V_per_m2": 29.8, "asymmetry": 0.17, "Vzz_axis": "along c"}}}, "ground_state": {"method": "r²SCAN", "program": "dft", "energy_above_hull_meV_per_atom": 0, "magnetic_order": "none"}, "notes_on_the_results": {"notes": ["The parameters are for atoms at rest. Velocities are for the γ ray of 77.3 keV. The splitting has the sign of eQVzz, for the ground level's tabulated quadrupole moment Q of +547 mb (Stone, IAEA, INDC(NDS)-0833, 2021).", "At Au the isomer shift comes out as +3.56 mm/s.", "By Löwdin's projections in the DFT code, Au's d orbitals hold 9.53 electrons, and dxy + dx²−y² − (dxz + dyz)/2 − dz² is −0.06, with z along the axis of Vzz. These counts move charge from anions to cations, so they compare only between sites with like neighbours, and to about 0.03 electron. A positive imbalance makes Vzz more positive, but uneven p orbitals, which aren't counted, often outweigh it.", "The isomer shift is against a source in Pt, from the density at the nucleus by a straight line that is fitted to the measured shifts of 12 sites. It misses those by nearly a fifth of their range, so the shift isn't given as a value.", "The remaining notes are on the crystal's structure and ground state.", "Learned potentials relaxed some other structures of this formula and put them higher, and DFT didn't calculate them, so one may still be lower."]}, "run_times": {"this_property": ["r²SCAN single point with electric field gradients (6 atoms, 4,800 k-points): 1.8 min on 4 vCPUs (Intel Xeon).", "r²SCAN single point with electric field gradients on a coarser k-mesh as a check (6 atoms, 2,100 k-points): 16 s on 4 vCPUs (Intel Xeon).", "r²SCAN single point (6 atoms, 1,080 k-points): 16 s on 4 vCPUs (AMD EPYC).", "Together these used 9.3 vCPU-minutes."]}}